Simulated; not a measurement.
{"formula": "Y3NiIn2Ga3", "space_group": "P-62m", "property": "optical response and colour of a metal", "method": {"name": "r²SCAN", "program": "dft", "known_error": "In our tests on 21 metals, its reflectance near 633 nm missed the measured one by 4 percentage points in the median, but by 19 to 28 in copper, TiN and AuAl₂, and in an earlier test by 38 in VN."}, "notes": ["The spectrum is that of independent particles, without local fields or spin–orbit coupling. The free electrons' damping isn't calculated, but taken as 0.1 eV. The transitions between bands are smeared by 0.1 eV, and their lifetimes, which would smooth peaks and dips, are left out.", "A reflectance is a flat surface's at normal incidence, and the colour is that of its mirror reflection in daylight. They and ε are means over polarisations. The film is free-standing and has that mean ε, and the sunlight is AM1.5G. The sphere is far smaller than the wavelength, and a value for a range is a mean over photon energy. The dip is the lowest clear local minimum from 390 to 750 nm, and its place is only rough.", "The lowest plasmon is taken as the first energy at which ε₁ rises through zero with an ε₂ under 2, or under 5 if that zero is sharp. The strongest peak of energy loss can lie far higher. Over 8 eV ε₁ often grazes zero, so the plasmon can be many eV wide, and another zero could have counted. Its energy hasn't been tested against measurement."], "values": {"unscreened_plasma_energy_of_free_electrons_eV": 2.91, "least_unscreened_plasma_energy_over_polarisations_eV": 2.16, "polarisation_of_plasmon_and_onset": "across c", "lowest_plasmon_eV": 13.39, "interband_onset_eV": null, "reflectance_percent": {"450 nm": 50, "550 nm": 54, "633 nm": 49, "650 nm": 50}, "permittivity_at_633_nm": {"ε1": 3.4, "ε2": 19}, "dip_in_reflectance": {"wavelength_nm": 470, "reflectance_percent": 48}, "interband_ε2": {"0.5 eV": 49, "0.75 eV": 32, "1 eV": 30, "1.25 eV": 35, "1.5 eV": 29, "2 eV": 19, "3 eV": 17, "5 eV": 7.8}, "colour_CIELAB": {"L*": 77, "a*": -5, "b*": 2, "C*": 5}, "sunlight_absorbed_by_an_opaque_piece_percent": 44, "daylight_through_a_10_nm_film_percent": 21, "width_of_hyperbolic_range_eV": 0.0, "absorption_of_a_small_sphere_in_water_um2_per_um3": {"400 to 700 nm": 13, "700 to 1350 nm": 4.6}, "mean_interband_ε2_from_800_to_2500_nm": 35}, "structure": {"cell": {"a": 7.14, "c": 4.316}, "sites": [["Y", "3f", 0.3837, 0, 0], ["Ni", "1a", 0, 0, 0], ["In", "2d", "1/3", "2/3", 0.5], ["Ga", "3g", 0.7763, 0, 0.5]], "relaxed_in": "r²SCAN", "starting_structure": "a calculated one from the Alexandria database"}, "ground_state": {"method": "r²SCAN", "program": "dft", "energy_above_hull_meV_per_atom": 113, "magnetic_order": "none"}, "notes_on_the_results": {"notes": ["The free electrons' plasma energy is 2.91 eV (3.2 across c and 2.2 along c). The plasmon is given for light polarised across c, where the crystal conducts best. That polarisation's ε₁ first rises through zero at 0.62 eV, but with an ε₂ of 40 that is too damped to count as a plasmon. The lowest zero that is sharp, or has little loss, is the plasmon at 13.39 eV.", "For light polarised across c, the ε₂ of the transitions between bands is already over 1 at 0.3 eV, the lowest energy that is looked at, so no onset is given. A clear window, in which it stays under 1 just above the plasmon, is looked for only where the plasmon lies under 5 eV.", "At 633 nm, by axis, ε is 4.1 + 23i across c and 2.1 + 11i along c. Depending on the polarisation, it reflects 53% across c and 40% along c, a contrast of 13 points.", "The absorption of a small sphere of it in water has no strong, clear peak between 0.5 and 5 eV, but rises to 68 μm² per μm³ by 5 eV. The sphere's plasmon needs ε₁ near −3.5 and a small ε₂.", "From 2.30 eV to 3.94 eV, ε₁ is negative for one polarisation and positive for another, and that is the widest of several such stretches. But to count as hyperbolic it has to be larger in size than ε₂ in both, and no such range is 0.05 eV wide. Within that stretch it comes nearest at 3.76 eV, where ε is −5.8 + 12i across c and 3.4 + 13i along c."]}, "run_times": {"this_property": ["r²SCAN single point with independent-particle optics (9 atoms, 360 k-points, 134 bands, k·p interpolation between the k-points): 2.5 min on 4 vCPUs (Intel Xeon)."]}}